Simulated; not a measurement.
{"formula": "Fe3Al9Si", "space_group": "P6_3/mmc", "property": "surface energy and work function", "of": {"face": "(1 0 -1 1)", "terminations": ["Al, with 2 Al at 0.36 Å beneath it as cut", "2 Al, with Fe2Si at 0.67 Å beneath it as cut"]}, "method": {"name": "r²SCAN on a slab", "program": "dft", "known_error": "In our r²SCAN tests on four faces of Fe and Ni, work functions were 0.25 to 1.0 eV too low, and Fe's mean surface energy matched measurement; other magnets' are untested."}, "notes": ["The slab was started in the crystal's magnetic order, and no other was tried at the face.", "The surface stress is rough: in our test on one face of a metal, it went from 0.8 to 1.9 N/m with the mesh and the thickness.", "The moments are sizes, for each element's outermost atoms, however deep those lie. Each is within a sphere whose radius is about 0.4 of its atom's shortest bond, so a change in that bond at the face changes the value by that alone.", "The cut parts a slightly buckled plane of atoms, and a face that ends in the whole plane can have very different values.", "The cut breaks 35.5 Al–Al (2.74 to 2.96 Å), 13.7 Fe–Al (2.38 to 2.65 Å), 4.1 Fe–Si (2.43 Å), 2.7 Fe–Fe (2.69 Å) and 1.4 Al–Si (2.62 Å) bonds per nm², for the two new faces together.", "The slab's two sides differ, so its energy and stress are their means, and any pair of numbers is in the order of the terminations.", "The slab is bare and stoichiometric. A learned potential (PET-OMat) chose its cut and starting positions, from which r²SCAN relaxed it, with its middle held. A reconstruction may have been missed, and no other thickness was tried.", "The remaining notes are on the crystal's structure and ground state.", "r²SCAN can give a metal moments that are too large, or that the real one lacks, and can choose the wrong order."], "values": {"mean_surface_energy_J_per_m2": 1.62, "work_function_eV": [4.38, 4.34], "mean_tensile_surface_stress_averaged_over_directions_N_per_m": 1.5, "outer_atoms_move_out_from_slab_middle_A": [{"Al": 0.04}, {"Al": -0.05}], "moment_within_spheres_of_topmost_atoms_μB": [{"Fe": 2.01}, {"Fe": 2.2}], "their_moment_within_spheres_in_the_crystal_μB": [{"Fe": 1.3}, {"Fe": 1.3}]}, "structure": {"cell": {"a": 7.417, "c": 7.502}, "sites": [["Fe", "6h", 0.1207, 0.2414, 0.25], ["Al", "6h", 0.4579, 0.9158, 0.25], ["Al", "12k", 0.2004, 0.4008, 0.5634], ["Si", "2a", 0, 0, 0]], "relaxed_in": "r²SCAN", "starting_structure": "a guess, made by putting other elements into another crystal's structure, and relaxing or resizing it with learned potentials", "slab": {"atoms": 78, "thickness_A": 14.6, "surface_cell": {"a": 7.42, "b": 10.55, "gamma": 69.4}}}, "ground_state": {"method": "r²SCAN", "program": "dft", "energy_above_hull_meV_per_atom": 0, "magnetic_order": "antiferromagnetic"}, "notes_on_the_results": {"notes": ["Another cut of this face gives 1.5 J/m², as the mean of its two sides."]}, "run_times": {"this_property": ["The learned potential PET-OMat, first guess at the structure, which DFT may not use (26 atoms): 9 s on 4 vCPUs (AMD EPYC).", "The learned potential PET-OMat, screening and relaxations of candidate slabs, 4 runs: from 52 s (at most 96 atoms, 1 face) to 2.6 min (at most 200 atoms, 8 faces) on 16 vCPUs, summing to 5.7 min.", "r²SCAN relaxation in a fixed cell, 4 runs (25 k-points, spin-polarised, cell with vacuum): from 69 s (52 atoms, 6 steps) to 4.8 min (78 atoms, 7 steps) on 16 vCPUs, summing to 9.4 min.", "r²SCAN single point, 7 runs (spin-polarised): from 24 s (26 atoms, 576 k-points) to 9.7 min (26 atoms, 896 k-points) on 16 vCPUs, summing to 30 min.", "Together these used 12 vCPU-hours.", "These runs were for 4 cuts of its faces together."]}}